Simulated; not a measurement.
{"formula": "WS2", "space_group": "P6_3/mmc", "property": "point defect", "of": {"defect": "interstitial O"}, "method": {"name": "HSE06 supercell at one k-point, with the atoms relaxed from where r²SCAN+rVV10 left them after a search in PBEsol, and corrected for its size, with r²SCAN+rVV10's changes of energy in a larger supercell of 114 atoms", "program": "VASP 6.6.1, with our DFT code for the band gap and the permittivities, and pydefect 0.10.1 for the correction", "known_error": "This sort of defect wasn't checked systematically, but donors' levels deeper than 0.1 eV were 0.3 eV from measured ones on average, and anion vacancies' 0.5 eV; those tests had no larger supercell and no relaxation in the hybrid. This method failed a later check on impurities of many sorts, though it would have passed without the cases in Ge. It missed 11 of 52 measured levels, and we allowed at most a fifth. With each missed one put at a band edge, it was off by 17% of the gap on average, and a guess of mid-gap by 24%. That leaves out 54 more, which it hadn't settled or hadn't been run for. Of the 33 in hosts other than Ge it missed 2, and was off by 9%, against that guess's 24%."}, "notes": ["Charges from 0 to −2 were calculated, in a supercell of 54 atoms whose images lie 9.5 Å apart. There, at one mean-value k-point, away from Γ, VASP relaxed eleven defect structures with PBEsol, and then, with r²SCAN+rVV10, the best at each charge that the defect held. A relaxation stops, often at its first step in the second functional, once it is predicted to gain under 4 meV more in the first or 8 meV in the second, and that gain is counted. One that runs out of steps may have up to 50 meV left. The size correction (after Kumagai and Oba) uses a static permittivity of 5.4 to 13.3 by axis.", "Only its likeliest places were calculated, so a lower one may have been missed. Only the nearest neighbours are listed, so longer bonds may be left out.", "The remaining notes are on the crystal's structure and ground state.", "The gap in r²SCAN+rVV10 is typically 20 to 30% too narrow, by our tests."], "structure": {"cell": {"a": 3.17, "c": 12.492}, "sites": [["W", "2c", "1/3", "2/3", 0.25], ["S", "4f", "1/3", "2/3", 0.6249]], "relaxed_in": "r²SCAN+rVV10", "starting_structure": "a measured one from the Crystallography Open Database"}, "values": {"host_band_gap_eV": 1.59, "stable_charges": [0], "further_charges_may_be_stable": true, "transition_levels": []}, "ground_state": {"method": "r²SCAN+rVV10", "program": "our DFT code", "energy_above_hull_meV_per_atom": 0, "magnetic_order": "none"}, "notes_on_the_results": {"notes": ["VASP then relaxed the perfect cell and two of the defect's structures in HSE06, on the same lattice but without dispersion forces. The perfect cell's atoms moved by up to 0.02 Å, which gained 0.14 eV, and the defect's structures were given the same moves beforehand. The valence-band top is the perfect cell's highest level, moved by r²SCAN's step from its k-point to the true top. The gap of 1.59 eV is HSE06's by our DFT code on r²SCAN's structure, plus the 0.01 eV by which relaxing widened it at the cell's k-point. These values leave out spin–orbit coupling, which narrows the ground state's gap by 0.05 eV.", "With r²SCAN+rVV10, VASP also relaxed the states that are stable or nearly so in a larger supercell, of 114 atoms whose images lie 13.8 Å apart, and corrected them likewise. That changed their energies by −0.05 eV at 0. HSE06 wasn't run in that cell, and its energies at those charges are given the same changes.", "The defect is neutral at every Fermi level, with no level found in the gap. No positive state was found to be stable in the gap. No negative state was found to be stable in the gap.", "Counting from the valence-band top, the study from r²SCAN+rVV10's energies, in HSE06's gap of 1.58 eV on r²SCAN's structure, has no level in the gap.", "At a charge of 0, it has 1 S at 1.46 Å.", "The defect's own relaxation in HSE06 gained 0.06 eV at 0 and 0.00 eV at −2.", "No run was made at a positive charge, since the search stops where PBEsol shows no level of the defect's own for more holes, so such a state isn't ruled out.", "The functionals r²SCAN+rVV10, HSE06 and DD-RSH-CAM agree that this defect stays neutral, with no donor or acceptor level. Further charges may be stable in each. These results aren't independent: each hybrid starts from r²SCAN+rVV10's structures and spins and tries no other charge, and r²SCAN+rVV10 takes HSE06's band edges.", "Across a series of dopants between the atoms in this crystal, r²SCAN+rVV10, HSE06 and DD-RSH-CAM only partly agree on the trend of the levels that all three give as values. Among 6 dopants, 10 pairs of those levels have the same charges and lie at least 5% of the gap apart in some functional, and all three put 7 of these pairs in the same order. That leaves out any level that one of them doesn't settle, on which they may agree less. On whether a dopant can turn positive, negative, both or neither anywhere in the gap, they agree for 10 of the 11 whose stable charges all three give."]}, "run_times": {"this_property": ["Our DFT code, r²SCAN single point, 2 runs (6 atoms): 5 s (98 k-points) and 5 s (432 k-points) on 4 vCPUs (AMD EPYC).", "Our DFT code, r²SCAN single point with band energies, 4 runs (6 atoms): from 4 s (98 k-points, bands at 7 k-points) to 5 s (98 k-points, bands at 21 k-points) on 4 vCPUs (AMD EPYC), summing to 18 s.", "Our DFT code, HSE06 single point with band energies (6 atoms, 243 k-points, bands at 4 k-points): 33 s on 16 vCPUs (AMD EPYC).", "Our DFT code, r²SCAN DFPT Γ-point phonons, permittivity and Born charges with their ground state (6 atoms, 243 k-points, further k-points of its own for the field's response): 18 s on 16 vCPUs (AMD EPYC).", "pydefect, finite-size charge corrections, 7 runs: 2 to 3 s each on 4 vCPUs (AMD EPYC), summing to 20 s.", "Its runs, timed or not, include those on the perfect crystal, and the semilocal search for the defect's structures."]}}